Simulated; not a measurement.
{"formula": "Tl3BSe3", "space_group": "P2_1/m", "property": "band gap under pressure", "method": {"name": "r²SCAN+rVV10, from cells of slightly less and more volume with the shape and atoms relaxed, at 0 K", "program": "dft", "known_error": "In our tests of r²SCAN on nine mostly stiff crystals without moments, the gap's dE/d ln V was on average 1.0 eV from the measured one and its dE/dP 7 meV per GPa, though a soft crystal's error per GPa can be many times that."}, "notes": ["The slopes leave out spin–orbit coupling, which can change them.", "The remaining notes are on the crystal's structure and ground state.", "Without spin–orbit coupling, a narrow gap in r²SCAN+rVV10 of a compound of Sb, Te, Hg or Tl can be too wide as well as too narrow.", "With spin–orbit coupling a gap in r²SCAN+rVV10 is usually too narrow, so it needn't be nearer the real one than the gap without."], "values": {"gap_slope_with_pressure_meV_per_GPa": -209, "gap_slope_with_log_volume_eV": 4.58, "least_direct_gap_slope_with_log_volume_eV": 4.76, "hydrostatic_bulk_modulus_GPa": 21.9}, "structure": {"cell": {"a": 5.546, "b": 10.098, "c": 6.832, "beta": 97.01}, "sites": [["Tl", "2e", 0.1921, 0.25, 0.0201], ["Tl", "4f", 0.2679, 0.5571, 0.6672], ["B", "2e", 0.6071, 0.25, 0.7389], ["Se", "2e", 0.3106, 0.25, 0.5519], ["Se", "4f", 0.2456, 0.5822, 0.1669]], "relaxed_in": "r²SCAN+rVV10", "starting_structure": "a measured one from the Crystallography Open Database"}, "ground_state": {"method": "r²SCAN+rVV10", "program": "dft", "energy_above_hull_meV_per_atom": 0, "band_gap_eV": 1.05, "band_gap_with_spin_orbit_eV": 0.91, "magnetic_order": "none"}, "notes_on_the_results": {"notes": ["With 2% less and more volume (steps of 0.02 in ln V), and the shape and atoms relaxed, the pressure changes by +0.47 and −0.41 GPa, which is a bulk modulus of 21.9 GPa. Each 1% of volume changes a by 0.51%, b by 0.30% and c by 0.21%, and the angles too.", "The r²SCAN+rVV10 gap changes by −91 meV when squeezed and by +92 meV when stretched, so dE/d ln V is 4.58 eV and dE/dP is −209.2 meV per GPa.", "The least direct gap changes by −101 meV when squeezed and by +89 meV when stretched, so its dE/d ln V is 4.76 eV and its dE/dP is −217.4 meV per GPa."]}, "run_times": {"this_property": ["r²SCAN+rVV10 relaxation in a fixed cell, 9 runs (14 atoms, 108 k-points): from 8 s (1 step) to 37 s (5 steps) on 16 vCPUs (AMD EPYC), summing to 3.6 min.", "r²SCAN+rVV10 single point with band energies, 3 runs (14 atoms, bands at 38 k-points): from 7 s (24 k-points) to 8 s (36 k-points) on 16 vCPUs (AMD EPYC), summing to 22 s.", "Together these used 63 vCPU-minutes."]}}